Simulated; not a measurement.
{"formula": "Al2SiO5", "space_group": "Pnma", "property": "point defect", "of": {"defect": "interstitial H"}, "method": {"name": "HSE06 supercell at one k-point, with the atoms held where r²SCAN left them after a search in PBEsol, and corrected for its size", "program": "VASP 6.6.1, with our DFT code for the band gap and the permittivities, and pydefect 0.10.1 for the correction", "known_error": "Hydrogen's levels were 0.09 eV from measured ones on average in eight semiconductors, though in wide gaps it came out deep where a shallow state is also seen."}, "notes": ["Charges from +1 to −1 were calculated, in a supercell of 64 atoms whose images lie 9.5 Å apart. There, at one mean-value k-point, away from Γ, VASP relaxed eleven defect structures with PBEsol, and then, with r²SCAN, the best at each charge that the defect held. A relaxation stops, often at its first step in the second functional, once it is predicted to gain under 4 meV more in the first or 8 meV in the second, and that gain is counted. One that runs out of steps may have up to 50 meV left. The size correction (after Kumagai and Oba) uses a static permittivity of 6.5 to 7.5 by axis.", "Only its likeliest places were calculated, so a lower one may have been missed. Only the nearest neighbours are listed, so longer bonds may be left out.", "The remaining notes are on the crystal's structure and ground state.", "The gap in r²SCAN is typically 20 to 30% too narrow, by our tests."], "caution": "Some of these results are doubtful; see the notes after them.", "values": {"host_band_gap_eV": 7.07, "stable_charges": [1, -1], "transition_levels": [{"charges": "+1/-1", "above_valence_band_eV": 4.57, "below_conduction_band_eV": 2.5}]}, "structure": {"cell": {"a": 7.68, "b": 5.767, "c": 7.499}, "sites": [["Al", "4a", 0, 0, 0], ["Al", "4c", 0.1549, 0.25, 0.3575], ["Si", "4c", 0.3403, 0.25, 0.8464], ["O", "4c", 0.0017, 0.25, 0.5231], ["O", "4c", 0.0665, 0.25, 0.1431], ["O", "4c", 0.4091, 0.25, 0.6399], ["O", "8d", 0.2227, 0.0143, 0.8742]], "relaxed_in": "r²SCAN", "starting_structure": "a measured one from the Crystallography Open Database"}, "ground_state": {"method": "r²SCAN", "program": "our DFT code", "energy_above_hull_meV_per_atom": 0, "magnetic_order": "none"}, "notes_on_the_results": {"notes": ["VASP then ran HSE06 on three of the defect's structures and on the perfect cell, with the atoms held. Those are the states that were stable in r²SCAN or might become so, and the hybrid hasn't tested any other charge. The valence-band top is the perfect cell's highest level, moved by r²SCAN's step from its k-point to the true top, and the gap of 7.1 eV is HSE06's by our DFT code.", "As the Fermi level rises through the gap, the defect's charge goes from +1 to −1. (+1/−1) lies 4.57 eV above the valence-band top and 2.50 eV below the conduction-band bottom. It takes more than one electron at once (negative U), and there the charge 0 lies 0.98 eV higher.", "Counting from the valence-band top, the study from r²SCAN's energies, in the same gap, has (+1/−1) at 4.52 eV.", "At a charge of +1, it has 1 O at 0.99 Å. At a charge of −1, it has 1 Si at 1.59 Å and 1 Al at 1.75 Å.", "HSE06 often makes so wide a gap too narrow, by a few tenths of an eV or, in the widest, by over 2 eV, so levels may lie further from one edge or both than is given, and one just inside the true gap may be missed.", "Another form of this crystal is 5 meV per atom lower, so this one may be unstable to a distortion that this supercell can't hold."]}, "run_times": {"this_property": ["Our DFT code, r²SCAN single point (32 atoms, 36 k-points): 11 s on 4 vCPUs (AMD EPYC).", "Our DFT code, HSE06 single point with band energies (32 atoms, 16 k-points, bands at 2 k-points): 62 s on 16 vCPUs (AMD EPYC).", "Our DFT code, r²SCAN single point with band energies (32 atoms, 54 k-points, bands at 4 k-points): 15 s on 4 vCPUs (AMD EPYC).", "Our DFT code, r²SCAN DFPT Γ-point phonons, permittivity and Born charges with their ground state (32 atoms, 36 k-points, further k-points of its own for the field's response): 47 s on 16 vCPUs (AMD EPYC).", "pydefect, finite-size charge corrections, 13 runs: 1 to 3 s each on 4 vCPUs, summing to 25 s.", "Its runs, timed or not, include those on the perfect crystal, and the semilocal search for the defect's structures."]}}